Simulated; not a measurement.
{"formula": "V4RuRh4", "space_group": "I4/mmm", "property": "magnetic moments under pressure", "method": {"name": "r²SCAN, from cells of slightly less and more volume with the shape and atoms relaxed, at 0 K", "program": "dft", "known_error": "In our tests of r²SCAN on three strongly magnetic metals, the net moment's fall with pressure was within 12% of the measured one in two of them, but three times too small in YFe₂, and in 29 crystals whose d ln m/d ln V was 1 or more, another meta-GGA found no magnetic order in half, and typically differed by a factor of two in the rest."}, "caution": "The crystal's structure or ground state is in some doubt; see the notes after the results.", "structure": {"cell": {"a": 7.947, "c": 3.88}, "sites": [["V", "8i", 0.318, 0, 0], ["Ru", "2a", 0, 0, 0], ["Rh", "8h", 0.3316, 0.3316, 0]], "relaxed_in": "r²SCAN", "starting_structure": "a calculated one from the Alexandria database"}, "values": {"log_moment_slope_with_log_volume": 12.7, "hydrostatic_bulk_modulus_GPa": 232}, "ground_state": {"method": "r²SCAN", "program": "dft", "energy_above_hull_meV_per_atom": 89, "magnetic_order": "antiferromagnetic", "kind_of_order_is_decided_in_this_method": false}, "notes_on_the_results": {"notes": ["With 2% less and more volume (steps of 0.02 in ln V), and the shape and atoms relaxed, in the same magnetic order, the pressure changes by +4.91 and −4.38 GPa, which is a bulk modulus of 232 GPa. Each 1% of volume changes a by 0.34% and c by 0.32%.", "The integral of the spin density's size, which is 0.30 μB per atom, changes by −26.06% when squeezed and by +24.89% when stretched, so d ln m/d ln V is 12.74.", "The remaining notes are on the crystal's structure and ground state.", "The magnetic order is undecided, since the lowest states are too close to rank with confidence. DFT often gives a metal weak moments that the real one lacks, so this one's may not be real.", "In its magnetic order, a distortion strains the crystal by up to 0.5%, which is averaged out in the structure that is given."]}, "run_times": {"this_property": ["r²SCAN relaxation in a fixed cell, 10 runs (18 atoms, 432 k-points, spin-polarised): from 98 s to 3.5 min (both of those: 3 steps) on 16 vCPUs (Intel Xeon), summing to 22 min."]}}